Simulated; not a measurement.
{"material": "amorphous SiO₂/largely crystalline HfO₂ with an oxide layer of 75% Zr and 25% Lu", "family": "dipole layers between amorphous silica and largely crystalline hafnia", "design": {"dopant": "Zr", "codopant": "Lu", "share": 25}, "added_cations_1e14_per_cm2": {"Lu": 1.81, "Zr": 5.44}, "method": "Learned potentials made this structure. NEP89 quenched the two films, and PET-MAD relaxed them, and then, with every mass set to 25 u, melted the middle of the stack at 5000 K, held it at 3200 K for 4.5 ps, cooled it to 1400 K in 9 ps and then to 100 K, and relaxed it. r²SCAN at 500 eV (PAW, Γ point, dipole correction) then relaxed it for up to 12 steps, towards 0.12 eV/Å. Atoms tagged 0 stayed where the potentials put them, and those tagged 2 moved as one body. The undoped stacks' and crystalline oxides' values were calculated beforehand in the DFT code, with the same PAW files. A threshold shift is the vacuum step of a blank, which is the same stack with a layer of HfO₂, less this stack's.", "check_against_measurements": "This method missed its check: for six elements, differences between mean shifts were 0.32 V off, where 0.25 was allowed and predicting no change gives 0.44. That supports a large change's direction, and not its size. The other quantities are unchecked. No measured shift was compared for Lu. No measured shift was compared for Zr.", "limits": "There is no silicon channel, gate metal or fixed charge, and the layer was put at the interface by hand. The potentials have no explicit long-range electrostatics. PET-MAD's energies favour large dipoles more than r²SCAN's do, so it probably exaggerates differences between layers. The slab's free faces can set its gap. The melt's height is fixed by an assumed volume for each oxide, which the added thickness mostly repeats.", "note": "This is one small glass. Its step scatters from glass to glass by 0.6 to 1.2 V, depending on the layer, so only the mean of many is a prediction. A state's shares are as the DFT code divides it among the atoms, and another division would give other shares.", "zero_of_the_shifts": "The blank only adds HfO₂ to HfO₂, which should shift nothing, yet its vacuum step lies 0.26 ± 0.05 V from that of the stack with no layer, for an unknown cause. So the zero of these shifts is unsure by about that much, and those from the blank were mostly more negative than the measured ones. This layer's mean shift is negative from the blank and positive from the stack with no layer, so the calculation doesn't show which way it moves a threshold.", "threshold_shift_of_all_cells_V": {"mean": -0.093, "standard_error": 0.061, "cells": 127, "mean_from_the_stack_with_no_layer": 0.165}, "r2SCAN": {"vacuum_step_hafnia_less_silica_eV": -1.379, "slab_gap_eV": 4.136, "highest_filled_state_shares": {"Si": 0.0, "O": 0.94, "Hf": 0.04, "Zr": 0.01, "Lu": 0.0}, "lowest_empty_state_shares": {"Si": 0.0, "O": 0.4, "Hf": 0.59, "Zr": 0.01, "Lu": 0.0}, "threshold_shift_V": -0.013, "largest_force_left_eV_per_angstrom": 1.927, "dopants": {"Lu": {"effective_coordination_number": 4.37, "oxygen_bond_angstrom": 2.186, "share_of_its_oxygens_on_Si": 0.4, "share_of_its_oxygens_on_Hf": 0.4}, "Zr": {"effective_coordination_number": 4.74, "oxygen_bond_angstrom": 2.036, "share_of_its_oxygens_on_Si": 0.18, "share_of_its_oxygens_on_Hf": 0.59}}, "Si_O_Si_bridges": 44, "oxygens_on_one_Si": 8, "O_O_bonds": 0}, "structure_from_the_learned_potentials": {"cell_angstrom": [10.5, 10.5, 29.0], "elements": "Si O O O O O O O O O Si Si O Si O O O O O Si O O Si Si Si O O Si O O O O O Si Si Si Si O O O Si O Si O O Si O Si O O O O O O O Si Si O O Si O Si Si O O Si O O O O O Si Hf Hf O Hf Hf O O O Hf O Hf O O O O O O O O O O O Hf Hf O O O O O O O O O O O Hf O O O Hf O Hf Hf O Hf O O Hf O Hf Hf O O Hf O O Hf O O Hf Hf O Hf O O O Hf O Hf O O Hf O O Zr O Zr Zr Lu O Zr O Zr O O O O O O O Lu O O Zr O", "tags": "01001000000011111010000110011010001111010101011010101011001001100001111011121212221222222221112211222112122112121211121212221112211121211112122111111111111111111111111", "positions_angstrom": [[1.001, 0.464, 6.177], [0.872, 9.272, 9.84], [0.733, 9.462, 5.55], [10.414, 1.648, 5.836], [2.736, 7.394, 10.253], [9.079, 9.995, 8.514], [3.467, 5.588, 7.389], [7.79, 6.24, 5.189], [2.524, 7.428, 5.564], [0.857, 7.606, 7.502], [3.625, 1.691, 6.641], [9.263, 5.832, 5.772], [2.274, 2.17, 10.928], [4.221, 9.795, 11.973], [7.592, 10.421, 16.372], [7.677, 3.936, 12.149], [6.859, 6.48, 11.612], [1.061, 4.887, 7.739], [2.671, 9.397, 11.889], [0.24, 6.236, 8.132], [2.949, 3.075, 7.127], [9.174, 3.035, 7.869], [0.988, 7.881, 5.9], [7.919, 5.287, 11.274], [3.612, 3.03, 10.58], [4.939, 6.402, 5.241], [7.831, 2.153, 5.811], [0.73, 1.814, 11.272], [8.342, 1.422, 12.715], [4.55, 7.909, 7.321], [4.223, 3.89, 11.752], [6.599, 3.22, 7.869], [0.977, 0.293, 7.783], [2.572, 4.368, 8.002], [8.506, 2.618, 11.644], [0.082, 10.392, 9.04], [0.288, 6.243, 11.346], [7.371, 8.951, 10.373], [10.41, 6.859, 5.179], [5.228, 8.457, 12.037], [3.802, 6.824, 6.356], [7.96, 2.329, 10.114], [9.294, 2.764, 6.245], [7.909, 4.826, 9.678], [5.089, 1.95, 5.973], [6.303, 7.852, 10.944], [3.017, 4.256, 9.565], [7.906, 3.385, 8.846], [5.169, 6.443, 17.641], [3.947, 0.714, 7.874], [4.318, 0.177, 13.347], [9.305, 6.053, 7.396], [0.013, 1.184, 9.971], [6.349, 5.993, 7.351], [0.118, 6.315, 9.712], [3.939, 1.019, 14.74], [7.565, 9.588, 8.845], [6.233, 4.165, 5.414], [10.129, 2.988, 11.614], [6.339, 5.727, 5.744], [6.504, 0.295, 8.619], [4.986, 0.746, 9.156], [1.757, 8.467, 10.914], [2.498, 0.951, 5.729], [7.126, 8.416, 7.826], [6.422, 2.822, 6.282], [9.533, 4.225, 5.519], [9.31, 5.861, 11.826], [5.544, 7.239, 9.631], [1.603, 4.214, 18.31], [4.643, 10.375, 10.494], [5.906, 7.376, 8.056], [1.713, 2.749, 19.719], [8.928, 2.709, 19.756], [7.093, 4.207, 16.425], [8.816, 6.916, 23.392], [5.273, 7.978, 19.687], [1.812, 8.171, 21.808], [0.21, 9.814, 16.39], [1.816, 0.196, 22.002], [3.565, 9.583, 22.291], [5.315, 8.171, 21.81], [7.071, 5.216, 18.361], [0.068, 5.766, 23.815], [3.565, 2.96, 23.763], [8.815, 5.444, 22.006], [0.065, 8.206, 23.764], [5.314, 2.92, 21.806], [7.061, 2.958, 23.762], [7.065, 8.209, 23.767], [3.566, 0.52, 23.816], [3.604, 9.326, 20.11], [5.233, 4.015, 18.189], [8.864, 9.253, 18.231], [3.566, 4.331, 22.291], [0.065, 9.581, 22.294], [3.507, 1.557, 19.637], [3.528, 4.061, 20.12], [0.066, 2.958, 23.76], [7.064, 0.519, 23.821], [1.816, 2.921, 21.806], [7.058, 9.294, 20.096], [0.045, 3.956, 20.282], [3.566, 5.769, 23.818], [0.082, 6.798, 19.566], [8.814, 8.171, 21.81], [5.317, 0.195, 22.002], [0.079, 0.054, 18.357], [5.06, 5.499, 14.771], [5.314, 5.445, 22.003], [6.918, 6.755, 19.776], [7.065, 9.581, 22.296], [5.167, 2.08, 14.967], [1.817, 6.916, 23.39], [5.336, 2.61, 19.678], [8.914, 4.122, 18.259], [7.093, 0.102, 18.318], [8.814, 0.194, 22.007], [3.277, 4.092, 16.482], [5.316, 1.666, 23.39], [10.427, 7.14, 16.233], [8.815, 1.667, 23.391], [5.315, 6.916, 23.392], [7.064, 5.77, 23.816], [5.433, 1.32, 18.02], [3.754, 0.122, 18.162], [7.136, 1.555, 19.841], [0.066, 0.519, 23.817], [1.816, 1.668, 23.389], [1.964, 6.725, 17.787], [0.126, 1.464, 19.894], [1.842, 7.932, 19.703], [7.064, 4.332, 22.291], [8.956, 1.445, 18.009], [0.066, 4.332, 22.291], [3.709, 0.123, 16.11], [7.053, 4.073, 20.086], [3.58, 6.759, 19.783], [8.757, 7.839, 19.673], [1.818, 5.446, 22.0], [10.484, 5.694, 17.71], [3.561, 8.21, 23.761], [8.814, 2.92, 21.808], [3.449, 5.194, 18.395], [4.754, 2.248, 9.739], [0.65, 7.745, 11.881], [5.105, 7.194, 15.732], [0.06, 4.233, 16.226], [9.79, 0.587, 13.821], [8.636, 8.743, 16.005], [3.377, 5.776, 11.375], [5.338, 9.257, 18.111], [1.591, 2.845, 16.186], [10.273, 1.89, 15.266], [5.194, 3.836, 15.824], [8.575, 6.598, 17.942], [9.206, 9.276, 14.207], [2.579, 1.937, 14.694], [0.704, 0.75, 12.486], [1.968, 9.322, 18.156], [0.144, 9.304, 20.085], [3.244, 7.902, 15.363], [8.818, 2.945, 16.402], [6.948, 7.771, 15.563], [1.627, 1.534, 17.773], [1.578, 8.274, 16.343], [1.475, 5.289, 11.841]]}, "structure_after_r2SCAN": {"cell_angstrom": [10.5, 10.5, 29.0], "elements": "Si O O O O O O O O O Si Si O Si O O O O O Si O O Si Si Si O O Si O O O O O Si Si Si Si O O O Si O Si O O Si O Si O O O O O O O Si Si O O Si O Si Si O O Si O O O O O Si Hf Hf O Hf Hf O O O Hf O Hf O O O O O O O O O O O Hf Hf O O O O O O O O O O O Hf O O O Hf O Hf Hf O Hf O O Hf O Hf Hf O O Hf O O Hf O O Hf Hf O Hf O O O Hf O Hf O O Hf O O Zr O Zr Zr Lu O Zr O Zr O O O O O O O Lu O O Zr O", "tags": "01001000000011111010000110011010001111010101011010101011001001100001111011121212221222222221112211222112122112121211121212221112211121211112122111111111111111111111111", "positions_angstrom": [[1.001, 0.464, 6.177], [0.766, 9.245, 9.912], [0.733, 9.462, 5.55], [10.414, 1.648, 5.836], [2.757, 7.374, 10.292], [9.079, 9.995, 8.514], [3.467, 5.588, 7.389], [7.79, 6.24, 5.189], [2.524, 7.428, 5.564], [0.857, 7.606, 7.502], [3.625, 1.691, 6.641], [9.263, 5.832, 5.772], [2.13, 2.096, 10.814], [4.184, 9.588, 11.566], [7.575, 10.191, 15.003], [7.615, 3.963, 12.119], [6.974, 6.493, 11.586], [1.061, 4.887, 7.739], [2.599, 9.397, 11.852], [0.24, 6.236, 8.132], [2.949, 3.075, 7.127], [9.174, 3.035, 7.869], [0.988, 7.881, 5.9], [7.992, 5.298, 11.248], [3.53, 2.901, 10.625], [4.939, 6.402, 5.241], [7.831, 2.153, 5.811], [0.593, 1.755, 11.147], [8.111, 1.554, 12.765], [4.55, 7.909, 7.321], [4.098, 3.716, 11.9], [6.599, 3.22, 7.869], [0.977, 0.293, 7.783], [2.572, 4.368, 8.002], [8.406, 2.617, 11.6], [0.076, 10.364, 9.017], [0.346, 6.126, 11.331], [7.36, 8.972, 10.376], [10.41, 6.859, 5.179], [5.162, 8.288, 11.962], [3.802, 6.824, 6.356], [7.848, 2.302, 10.1], [9.294, 2.764, 6.245], [7.968, 4.815, 9.67], [5.089, 1.95, 5.973], [6.352, 7.809, 10.915], [3.125, 4.119, 9.532], [7.906, 3.385, 8.846], [4.924, 6.314, 16.403], [3.947, 0.714, 7.874], [4.606, 0.373, 12.497], [9.305, 6.053, 7.396], [-0.091, 1.249, 9.802], [6.349, 5.993, 7.351], [0.085, 6.337, 9.714], [3.955, 1.021, 13.843], [7.565, 9.588, 8.845], [6.233, 4.165, 5.414], [10.02, 2.929, 11.584], [6.339, 5.727, 5.744], [6.504, 0.295, 8.619], [4.971, 0.631, 9.102], [1.716, 8.414, 10.907], [2.498, 0.951, 5.729], [7.126, 8.416, 7.826], [6.422, 2.822, 6.282], [9.533, 4.225, 5.519], [9.384, 5.756, 11.87], [5.606, 7.172, 9.623], [1.38, 3.956, 16.854], [4.504, 9.795, 9.974], [5.906, 7.376, 8.056], [1.523, 2.559, 18.357], [8.674, 2.566, 18.355], [6.775, 4.291, 15.011], [8.598, 6.724, 22.001], [5.046, 7.77, 18.274], [1.595, 7.979, 20.417], [-0.075, 9.646, 15.021], [1.598, 0.004, 20.612], [3.347, 9.391, 20.901], [5.097, 7.979, 20.419], [6.797, 5.052, 16.971], [-0.15, 5.575, 22.425], [3.347, 2.768, 22.372], [8.598, 5.252, 20.615], [-0.152, 8.014, 22.374], [5.096, 2.728, 20.416], [6.843, 2.767, 22.371], [6.847, 8.017, 22.376], [3.349, 0.328, 22.425], [3.391, 9.158, 18.705], [5.016, 3.848, 16.87], [8.695, 9.062, 16.936], [3.348, 4.14, 20.901], [-0.152, 9.389, 20.903], [3.317, 1.4, 18.438], [3.256, 3.908, 18.742], [-0.152, 2.766, 22.37], [6.846, 0.327, 22.43], [1.598, 2.729, 20.416], [6.806, 9.123, 18.671], [-0.166, 3.814, 18.86], [3.348, 5.577, 22.428], [-0.166, 6.634, 18.222], [8.597, 7.979, 20.419], [5.099, 0.003, 20.611], [-0.139, -0.057, 17.016], [4.814, 5.9, 13.485], [5.096, 5.254, 20.612], [6.713, 6.575, 18.418], [6.847, 9.39, 20.905], [5.109, 2.099, 14.155], [1.599, 6.724, 21.999], [5.142, 2.421, 18.321], [8.642, 3.982, 16.835], [6.947, -0.039, 16.926], [8.596, 0.003, 20.616], [3.1, 4.237, 15.069], [5.098, 1.474, 21.999], [10.176, 6.945, 14.919], [8.597, 1.475, 22.001], [5.097, 6.724, 22.001], [6.846, 5.578, 22.425], [5.2, 1.022, 16.813], [3.452, -0.035, 16.958], [6.943, 1.386, 18.513], [-0.152, 0.327, 22.426], [1.599, 1.476, 21.999], [1.724, 6.546, 16.428], [-0.116, 1.321, 18.512], [1.589, 7.742, 18.309], [6.846, 4.14, 20.9], [8.648, 1.271, 16.688], [-0.152, 4.14, 20.9], [3.638, -0.121, 14.937], [6.862, 3.899, 18.709], [3.328, 6.605, 18.437], [8.521, 7.661, 18.329], [1.6, 5.254, 20.609], [10.253, 5.496, 16.365], [3.344, 8.018, 22.371], [8.597, 2.729, 20.417], [3.239, 5.039, 17.025], [4.736, 1.968, 10.014], [0.754, 7.589, 11.959], [4.832, 7.487, 14.711], [-0.191, 4.245, 14.784], [9.468, 0.107, 13.414], [8.415, 8.233, 14.864], [3.442, 5.807, 11.52], [5.068, 8.932, 16.614], [1.346, 2.794, 14.981], [10.198, 1.71, 14.566], [4.914, 3.993, 14.248], [8.34, 6.477, 16.536], [8.811, 8.818, 13.056], [2.561, 1.85, 13.725], [0.443, 0.566, 12.175], [1.688, 9.121, 16.753], [-0.037, 9.165, 18.724], [2.966, 7.804, 14.019], [8.558, 3.002, 14.865], [6.669, 7.564, 14.383], [1.599, 1.306, 16.557], [1.295, 8.091, 14.924], [1.502, 5.096, 11.718]]}, "run_times": ["melt and quench of 2 cells with the learned potential PET-MAD, 64 runs (167 atoms): 2,313 to 8,141 s each on 4 vCPUs (AMD EPYC, Intel Xeon).", "r²SCAN relaxation, 128 runs (167 atoms): 123 to 738 s each on 16 vCPUs (AMD EPYC, Intel Xeon).", "HSE06 single point, 4 runs (167 atoms): 659 to 696 s each on 16 vCPUs (AMD EPYC)."]}